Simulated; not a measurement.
{"series": "A molecule breaks one of a surface atom's bonds (the etchant: HCl; the proton's relay: none; the atom's end groups: F₂; the atom's bonds to the solid: 2; the earlier steps: 1 × F₂; the kind of bond: one to the solid)", "what_changes": "the surface and its site", "about": "These values are gathered from the members' own records, and the series may have further members that aren't given here. A pair of members is compared in the methods that have both. The methods disagree on it if two put it in opposite orders, each by more than any stated margin, and it's otherwise too close to tell if one is within that margin. Signs are counted likewise. A percentage is null where the mean size is within the margin. Agreement between methods doesn't show that they're right.", "quantities": [{"quantity": "the barrier from the lowest earlier minimum on the surface to the saddle, in eV", "methods_and_checks": [{"for": ["Ge(100)-(2×1), with one F on each dimer atom; site 1; (*Ge)₂GeF₂; bond to *Ge (a back bond)", "Ge(110), with one F on each top Ge atom; site 1; (*Ge)(*GeF)GeF₂; bond to *GeF (a chain bond)", "Si(100)-(2×1), with one F on each dimer atom; site 1; (*Si)₂SiF₂; bond to *Si (a back bond)", "Si(110), with one F on each top Si atom; site 1; (*Si)(*SiF)SiF₂; bond to *SiF (a chain bond)"], "about": "Plane-wave PAW DFT on slabs in VASP 6.6.1, with no zero-point terms. A learned potential proposed the structures, r²SCAN+rVV10 converged them, and any other method is a single point on those. Where 17 saddles from the same search were set against experiments, mostly for small molecules on silicon and metals, r²SCAN+rVV10's energy from the gas was off by 0.38 eV on average (70% of their mean size), and too low in 16. Against seven measured activation energies of eliminations from silanes, halodisilanes and germanes in the gas, r²SCAN+rVV10 with zero-point terms was off by 0.18 eV on average (8%), and missed our mark on the changes between like reactions (0.28 eV off, or about 100% of their mean size). On those molecules ωB97M-V (7%) and CCSD(T) (5%) met our marks. The highest step of one atom's removal didn't predict the measured activation energies of eight whole etches of Si and SiO₂, and missed our mark. Three of those, all by halogens or their atoms, had a stage for which no path to a stable product was found, and the other five were off by 0.8 eV on average (about 80%). These checks, and any counts of repeated searches, are from calculations in our DFT code, another code. The quickest 26 of 28 steps that were searched afresh in both codes had the same sort of outcome, though in one a search found only a part of the path. Their r²SCAN+rVV10 barriers and other energies differed by a mean 0.018 eV (under 2%), and by at most 0.05 eV but for two reaction energies (0.13 and 0.28 eV), whose searches probably found different products. The other 2 weren't compared. RPBE has no dispersion term, so can put a state that dispersion binds, as it does a large adsorbed molecule, far too high. The methods' agreement is therefore also counted without it. A value “on a cluster” is a hybrid's on the slab, corrected to the named method on a cluster that is cut from it, and so isn't independent of that hybrid's."}, {"for": ["Si(111), with one F on each top Si atom; site 1; (*Si)₂SiF₂; bond to *Si (a back bond)"], "about": "Plane-wave PAW DFT on slabs in VASP 6.6.1, with no zero-point terms. A learned potential proposed the structures, r²SCAN+rVV10 converged them, and any other method is a single point on those. Where 17 saddles from the same search were set against experiments, mostly for small molecules on silicon and metals, r²SCAN+rVV10's energy from the gas was off by 0.38 eV on average (70% of their mean size), and too low in 16. Against seven measured activation energies of eliminations from silanes, halodisilanes and germanes in the gas, r²SCAN+rVV10 with zero-point terms was off by 0.18 eV on average (8%), and missed our mark on the changes between like reactions (0.28 eV off, or about 100% of their mean size). On those molecules ωB97M-V (7%) and CCSD(T) (5%) met our marks. The highest step of one atom's removal didn't predict the measured activation energies of eight whole etches of Si and SiO₂, and missed our mark. Three of those, all by halogens or their atoms, had a stage for which no path to a stable product was found, and the other five were off by 0.8 eV on average (about 80%). These checks, and any counts of repeated searches, are from calculations in our DFT code, another code. The quickest 26 of 28 steps that were searched afresh in both codes had the same sort of outcome, though in one a search found only a part of the path. Their r²SCAN+rVV10 barriers and other energies differed by a mean 0.018 eV (under 2%), and by at most 0.05 eV but for two reaction energies (0.13 and 0.28 eV), whose searches probably found different products. The other 2 weren't compared. RPBE has no dispersion term, so can put a state that dispersion binds, as it does a large adsorbed molecule, far too high. The methods' agreement is therefore also counted without it."}], "members": [{"member": "Ge(100)-(2×1), with one F on each dimer atom; site 1; (*Ge)₂GeF₂; bond to *Ge (a back bond)", "r²SCAN+rVV10": 1.59, "HSE06-D3(BJ)": 1.75, "rev-vdW-DF2": 1.45, "RPBE": 1.52, "ωB97M-V on a cluster": 2.01}, {"member": "Ge(110), with one F on each top Ge atom; site 1; (*Ge)(*GeF)GeF₂; bond to *GeF (a chain bond)", "note": "Earlier steps pressed their atoms into a tight place, and the value includes the relief of any strain there.", "r²SCAN+rVV10": 1.37, "HSE06-D3(BJ)": 1.55, "rev-vdW-DF2": 0.94, "RPBE": 1.3, "ωB97M-V on a cluster": 1.7}, {"member": "Si(100)-(2×1), with one F on each dimer atom; site 1; (*Si)₂SiF₂; bond to *Si (a back bond)", "r²SCAN+rVV10": 1.68, "CCSD(T) on a cluster": 2.16, "HSE06-D3(BJ)": 1.84, "rev-vdW-DF2": 1.59, "RPBE": 1.72, "ωB97M-V on a cluster": 2.06}, {"member": "Si(110), with one F on each top Si atom; site 1; (*Si)(*SiF)SiF₂; bond to *SiF (a chain bond)", "note": "Earlier steps pressed their atoms into a tight place, and the value includes the relief of any strain there.", "r²SCAN+rVV10": 1.62, "HSE06-D3(BJ)": 1.75, "rev-vdW-DF2": 1.56, "RPBE": 1.76, "ωB97M-V on a cluster": 1.93}, {"member": "Si(111), with one F on each top Si atom; site 1; (*Si)₂SiF₂; bond to *Si (a back bond)", "note": "Its own record lists a doubt. In the surface before the step F74 lies 1.7 Å under Si46, where it may not get directly from the gas.", "r²SCAN+rVV10": 1.44, "HSE06-D3(BJ)": 1.66, "rev-vdW-DF2": 1.37, "RPBE": 1.9}], "agreement": {"margin": 0.03, "all methods but RPBE and ωB97M-V on a cluster and CCSD(T) on a cluster": {"on_each_member's_sign": {"agree": 5, "disagree": 0}, "on_each_pair's_order": {"agree": 8, "disagree": 0, "too_close_to_tell": 2}}, "all methods": {"on_each_member's_sign": {"agree": 5, "disagree": 0}, "on_each_pair's_order": {"agree": 5, "disagree": 5}}, "HSE06-D3(BJ) against r²SCAN+rVV10": {"on_each_member's_sign": {"agree": 5, "disagree": 0}, "on_each_pair's_order": {"agree": 9, "disagree": 0, "too_close_to_tell": 1}, "mean_difference": 0.17, "mean_absolute_difference_as_percent_of_the_mean_size": 11.0, "mean_absolute_difference_in_changes_between_members_as_percent_of_their_mean_size": 25.0}, "rev-vdW-DF2 against r²SCAN+rVV10": {"on_each_member's_sign": {"agree": 5, "disagree": 0}, "on_each_pair's_order": {"agree": 8, "disagree": 0, "too_close_to_tell": 2}, "mean_difference": -0.158, "mean_absolute_difference_as_percent_of_the_mean_size": 10.3, "mean_absolute_difference_in_changes_between_members_as_percent_of_their_mean_size": 101.3}, "RPBE against r²SCAN+rVV10": {"on_each_member's_sign": {"agree": 5, "disagree": 0}, "on_each_pair's_order": {"agree": 5, "disagree": 4, "too_close_to_tell": 1}, "mean_difference": 0.1, "mean_absolute_difference_as_percent_of_the_mean_size": 10.1, "mean_absolute_difference_in_changes_between_members_as_percent_of_their_mean_size": 158.8}, "ωB97M-V on a cluster against r²SCAN+rVV10": {"on_each_member's_sign": {"agree": 4, "disagree": 0}, "on_each_pair's_order": {"agree": 5, "disagree": 0, "too_close_to_tell": 1}, "mean_difference": 0.36, "mean_absolute_difference_as_percent_of_the_mean_size": 23.0, "mean_absolute_difference_in_changes_between_members_as_percent_of_their_mean_size": 39.6}}}, {"quantity": "the largest rise on the whole way from the reactants to the products, any desorption included, in eV", "methods_and_checks": [{"for": ["Ge(100)-(2×1), with one F on each dimer atom; site 1; (*Ge)₂GeF₂; bond to *Ge (a back bond)", "Ge(110), with one F on each top Ge atom; site 1; (*Ge)(*GeF)GeF₂; bond to *GeF (a chain bond)", "Si(100)-(2×1), with one F on each dimer atom; site 1; (*Si)₂SiF₂; bond to *Si (a back bond)", "Si(110), with one F on each top Si atom; site 1; (*Si)(*SiF)SiF₂; bond to *SiF (a chain bond)"], "about": "Plane-wave PAW DFT on slabs in VASP 6.6.1, with no zero-point terms. A learned potential proposed the structures, r²SCAN+rVV10 converged them, and any other method is a single point on those. Where 17 saddles from the same search were set against experiments, mostly for small molecules on silicon and metals, r²SCAN+rVV10's energy from the gas was off by 0.38 eV on average (70% of their mean size), and too low in 16. Against seven measured activation energies of eliminations from silanes, halodisilanes and germanes in the gas, r²SCAN+rVV10 with zero-point terms was off by 0.18 eV on average (8%), and missed our mark on the changes between like reactions (0.28 eV off, or about 100% of their mean size). On those molecules ωB97M-V (7%) and CCSD(T) (5%) met our marks. The highest step of one atom's removal didn't predict the measured activation energies of eight whole etches of Si and SiO₂, and missed our mark. Three of those, all by halogens or their atoms, had a stage for which no path to a stable product was found, and the other five were off by 0.8 eV on average (about 80%). These checks, and any counts of repeated searches, are from calculations in our DFT code, another code. The quickest 26 of 28 steps that were searched afresh in both codes had the same sort of outcome, though in one a search found only a part of the path. Their r²SCAN+rVV10 barriers and other energies differed by a mean 0.018 eV (under 2%), and by at most 0.05 eV but for two reaction energies (0.13 and 0.28 eV), whose searches probably found different products. The other 2 weren't compared. RPBE has no dispersion term, so can put a state that dispersion binds, as it does a large adsorbed molecule, far too high. The methods' agreement is therefore also counted without it. A value “on a cluster” is a hybrid's on the slab, corrected to the named method on a cluster that is cut from it, and so isn't independent of that hybrid's."}, {"for": ["Si(111), with one F on each top Si atom; site 1; (*Si)₂SiF₂; bond to *Si (a back bond)"], "about": "Plane-wave PAW DFT on slabs in VASP 6.6.1, with no zero-point terms. A learned potential proposed the structures, r²SCAN+rVV10 converged them, and any other method is a single point on those. Where 17 saddles from the same search were set against experiments, mostly for small molecules on silicon and metals, r²SCAN+rVV10's energy from the gas was off by 0.38 eV on average (70% of their mean size), and too low in 16. Against seven measured activation energies of eliminations from silanes, halodisilanes and germanes in the gas, r²SCAN+rVV10 with zero-point terms was off by 0.18 eV on average (8%), and missed our mark on the changes between like reactions (0.28 eV off, or about 100% of their mean size). On those molecules ωB97M-V (7%) and CCSD(T) (5%) met our marks. The highest step of one atom's removal didn't predict the measured activation energies of eight whole etches of Si and SiO₂, and missed our mark. Three of those, all by halogens or their atoms, had a stage for which no path to a stable product was found, and the other five were off by 0.8 eV on average (about 80%). These checks, and any counts of repeated searches, are from calculations in our DFT code, another code. The quickest 26 of 28 steps that were searched afresh in both codes had the same sort of outcome, though in one a search found only a part of the path. Their r²SCAN+rVV10 barriers and other energies differed by a mean 0.018 eV (under 2%), and by at most 0.05 eV but for two reaction energies (0.13 and 0.28 eV), whose searches probably found different products. The other 2 weren't compared. RPBE has no dispersion term, so can put a state that dispersion binds, as it does a large adsorbed molecule, far too high. The methods' agreement is therefore also counted without it."}], "members": [{"member": "Ge(100)-(2×1), with one F on each dimer atom; site 1; (*Ge)₂GeF₂; bond to *Ge (a back bond)", "r²SCAN+rVV10": 1.59, "HSE06-D3(BJ)": 1.75, "rev-vdW-DF2": 1.45, "RPBE": 1.81, "ωB97M-V on a cluster": 2.01}, {"member": "Ge(110), with one F on each top Ge atom; site 1; (*Ge)(*GeF)GeF₂; bond to *GeF (a chain bond)", "note": "Earlier steps pressed their atoms into a tight place, and the value includes the relief of any strain there.", "r²SCAN+rVV10": 1.37, "HSE06-D3(BJ)": 1.55, "rev-vdW-DF2": 0.94, "RPBE": 1.3, "ωB97M-V on a cluster": 1.7}, {"member": "Si(100)-(2×1), with one F on each dimer atom; site 1; (*Si)₂SiF₂; bond to *Si (a back bond)", "r²SCAN+rVV10": 1.68, "CCSD(T) on a cluster": 2.16, "HSE06-D3(BJ)": 1.84, "rev-vdW-DF2": 1.59, "RPBE": 1.93, "ωB97M-V on a cluster": 2.06}, {"member": "Si(110), with one F on each top Si atom; site 1; (*Si)(*SiF)SiF₂; bond to *SiF (a chain bond)", "note": "Earlier steps pressed their atoms into a tight place, and the value includes the relief of any strain there.", "r²SCAN+rVV10": 1.62, "HSE06-D3(BJ)": 1.75, "rev-vdW-DF2": 1.56, "RPBE": 1.85, "ωB97M-V on a cluster": 1.93}, {"member": "Si(111), with one F on each top Si atom; site 1; (*Si)₂SiF₂; bond to *Si (a back bond)", "note": "Its own record lists a doubt. In the surface before the step F74 lies 1.7 Å under Si46, where it may not get directly from the gas.", "r²SCAN+rVV10": 1.44, "HSE06-D3(BJ)": 1.66, "rev-vdW-DF2": 1.37, "RPBE": 1.96}], "agreement": {"margin": 0.03, "all methods but RPBE and ωB97M-V on a cluster and CCSD(T) on a cluster": {"on_each_member's_sign": {"agree": 5, "disagree": 0}, "on_each_pair's_order": {"agree": 8, "disagree": 0, "too_close_to_tell": 2}}, "all methods": {"on_each_member's_sign": {"agree": 5, "disagree": 0}, "on_each_pair's_order": {"agree": 5, "disagree": 3, "too_close_to_tell": 2}}, "HSE06-D3(BJ) against r²SCAN+rVV10": {"on_each_member's_sign": {"agree": 5, "disagree": 0}, "on_each_pair's_order": {"agree": 9, "disagree": 0, "too_close_to_tell": 1}, "mean_difference": 0.17, "mean_absolute_difference_as_percent_of_the_mean_size": 11.0, "mean_absolute_difference_in_changes_between_members_as_percent_of_their_mean_size": 25.0}, "rev-vdW-DF2 against r²SCAN+rVV10": {"on_each_member's_sign": {"agree": 5, "disagree": 0}, "on_each_pair's_order": {"agree": 8, "disagree": 0, "too_close_to_tell": 2}, "mean_difference": -0.158, "mean_absolute_difference_as_percent_of_the_mean_size": 10.3, "mean_absolute_difference_in_changes_between_members_as_percent_of_their_mean_size": 101.3}, "RPBE against r²SCAN+rVV10": {"on_each_member's_sign": {"agree": 5, "disagree": 0}, "on_each_pair's_order": {"agree": 6, "disagree": 2, "too_close_to_tell": 2}, "mean_difference": 0.23, "mean_absolute_difference_as_percent_of_the_mean_size": 16.8, "mean_absolute_difference_in_changes_between_members_as_percent_of_their_mean_size": 151.3}, "ωB97M-V on a cluster against r²SCAN+rVV10": {"on_each_member's_sign": {"agree": 4, "disagree": 0}, "on_each_pair's_order": {"agree": 5, "disagree": 0, "too_close_to_tell": 1}, "mean_difference": 0.36, "mean_absolute_difference_as_percent_of_the_mean_size": 23.0, "mean_absolute_difference_in_changes_between_members_as_percent_of_their_mean_size": 39.6}}}, {"quantity": "the saddle's energy from the gas, in eV", "methods_and_checks": [{"for": ["Ge(100)-(2×1), with one F on each dimer atom; site 1; (*Ge)₂GeF₂; bond to *Ge (a back bond)", "Ge(110), with one F on each top Ge atom; site 1; (*Ge)(*GeF)GeF₂; bond to *GeF (a chain bond)", "Si(100)-(2×1), with one F on each dimer atom; site 1; (*Si)₂SiF₂; bond to *Si (a back bond)", "Si(110), with one F on each top Si atom; site 1; (*Si)(*SiF)SiF₂; bond to *SiF (a chain bond)"], "about": "Plane-wave PAW DFT on slabs in VASP 6.6.1, with no zero-point terms. A learned potential proposed the structures, r²SCAN+rVV10 converged them, and any other method is a single point on those. Where 17 saddles from the same search were set against experiments, mostly for small molecules on silicon and metals, r²SCAN+rVV10's energy from the gas was off by 0.38 eV on average (70% of their mean size), and too low in 16. Against seven measured activation energies of eliminations from silanes, halodisilanes and germanes in the gas, r²SCAN+rVV10 with zero-point terms was off by 0.18 eV on average (8%), and missed our mark on the changes between like reactions (0.28 eV off, or about 100% of their mean size). On those molecules ωB97M-V (7%) and CCSD(T) (5%) met our marks. The highest step of one atom's removal didn't predict the measured activation energies of eight whole etches of Si and SiO₂, and missed our mark. Three of those, all by halogens or their atoms, had a stage for which no path to a stable product was found, and the other five were off by 0.8 eV on average (about 80%). These checks, and any counts of repeated searches, are from calculations in our DFT code, another code. The quickest 26 of 28 steps that were searched afresh in both codes had the same sort of outcome, though in one a search found only a part of the path. Their r²SCAN+rVV10 barriers and other energies differed by a mean 0.018 eV (under 2%), and by at most 0.05 eV but for two reaction energies (0.13 and 0.28 eV), whose searches probably found different products. The other 2 weren't compared. RPBE has no dispersion term, so can put a state that dispersion binds, as it does a large adsorbed molecule, far too high. The methods' agreement is therefore also counted without it. A value “on a cluster” is a hybrid's on the slab, corrected to the named method on a cluster that is cut from it, and so isn't independent of that hybrid's."}, {"for": ["Si(111), with one F on each top Si atom; site 1; (*Si)₂SiF₂; bond to *Si (a back bond)"], "about": "Plane-wave PAW DFT on slabs in VASP 6.6.1, with no zero-point terms. A learned potential proposed the structures, r²SCAN+rVV10 converged them, and any other method is a single point on those. Where 17 saddles from the same search were set against experiments, mostly for small molecules on silicon and metals, r²SCAN+rVV10's energy from the gas was off by 0.38 eV on average (70% of their mean size), and too low in 16. Against seven measured activation energies of eliminations from silanes, halodisilanes and germanes in the gas, r²SCAN+rVV10 with zero-point terms was off by 0.18 eV on average (8%), and missed our mark on the changes between like reactions (0.28 eV off, or about 100% of their mean size). On those molecules ωB97M-V (7%) and CCSD(T) (5%) met our marks. The highest step of one atom's removal didn't predict the measured activation energies of eight whole etches of Si and SiO₂, and missed our mark. Three of those, all by halogens or their atoms, had a stage for which no path to a stable product was found, and the other five were off by 0.8 eV on average (about 80%). These checks, and any counts of repeated searches, are from calculations in our DFT code, another code. The quickest 26 of 28 steps that were searched afresh in both codes had the same sort of outcome, though in one a search found only a part of the path. Their r²SCAN+rVV10 barriers and other energies differed by a mean 0.018 eV (under 2%), and by at most 0.05 eV but for two reaction energies (0.13 and 0.28 eV), whose searches probably found different products. The other 2 weren't compared. RPBE has no dispersion term, so can put a state that dispersion binds, as it does a large adsorbed molecule, far too high. The methods' agreement is therefore also counted without it."}], "members": [{"member": "Ge(100)-(2×1), with one F on each dimer atom; site 1; (*Ge)₂GeF₂; bond to *Ge (a back bond)", "r²SCAN+rVV10": 1.23, "HSE06-D3(BJ)": 1.46, "rev-vdW-DF2": 1.19, "RPBE": 1.81, "ωB97M-V on a cluster": 1.71}, {"member": "Ge(110), with one F on each top Ge atom; site 1; (*Ge)(*GeF)GeF₂; bond to *GeF (a chain bond)", "note": "Earlier steps pressed their atoms into a tight place, and the value includes the relief of any strain there.", "r²SCAN+rVV10": 0.96, "HSE06-D3(BJ)": 1.22, "rev-vdW-DF2": 0.59, "RPBE": 1.33, "ωB97M-V on a cluster": 1.34}, {"member": "Si(100)-(2×1), with one F on each dimer atom; site 1; (*Si)₂SiF₂; bond to *Si (a back bond)", "r²SCAN+rVV10": 1.46, "CCSD(T) on a cluster": 1.98, "HSE06-D3(BJ)": 1.65, "rev-vdW-DF2": 1.41, "RPBE": 1.93, "ωB97M-V on a cluster": 1.87}, {"member": "Si(110), with one F on each top Si atom; site 1; (*Si)(*SiF)SiF₂; bond to *SiF (a chain bond)", "note": "Earlier steps pressed their atoms into a tight place, and the value includes the relief of any strain there.", "r²SCAN+rVV10": 1.36, "HSE06-D3(BJ)": 1.53, "rev-vdW-DF2": 1.33, "RPBE": 1.85, "ωB97M-V on a cluster": 1.68}, {"member": "Si(111), with one F on each top Si atom; site 1; (*Si)₂SiF₂; bond to *Si (a back bond)", "note": "Its own record lists a doubt. In the surface before the step F74 lies 1.7 Å under Si46, where it may not get directly from the gas.", "r²SCAN+rVV10": 1.28, "HSE06-D3(BJ)": 1.51, "rev-vdW-DF2": 1.23, "RPBE": 1.96}], "agreement": {"margin": 0.03, "all methods but RPBE and ωB97M-V on a cluster and CCSD(T) on a cluster": {"on_each_member's_sign": {"agree": 5, "disagree": 0}, "on_each_pair's_order": {"agree": 9, "disagree": 0, "too_close_to_tell": 1}}, "all methods": {"on_each_member's_sign": {"agree": 5, "disagree": 0}, "on_each_pair's_order": {"agree": 7, "disagree": 1, "too_close_to_tell": 2}}, "HSE06-D3(BJ) against r²SCAN+rVV10": {"on_each_member's_sign": {"agree": 5, "disagree": 0}, "on_each_pair's_order": {"agree": 9, "disagree": 0, "too_close_to_tell": 1}, "mean_difference": 0.216, "mean_absolute_difference_as_percent_of_the_mean_size": 17.2, "mean_absolute_difference_in_changes_between_members_as_percent_of_their_mean_size": 19.5}, "rev-vdW-DF2 against r²SCAN+rVV10": {"on_each_member's_sign": {"agree": 5, "disagree": 0}, "on_each_pair's_order": {"agree": 10, "disagree": 0}, "mean_difference": -0.108, "mean_absolute_difference_as_percent_of_the_mean_size": 8.6, "mean_absolute_difference_in_changes_between_members_as_percent_of_their_mean_size": 61.1}, "RPBE against r²SCAN+rVV10": {"on_each_member's_sign": {"agree": 5, "disagree": 0}, "on_each_pair's_order": {"agree": 8, "disagree": 1, "too_close_to_tell": 1}, "mean_difference": 0.518, "mean_absolute_difference_as_percent_of_the_mean_size": 41.2, "mean_absolute_difference_in_changes_between_members_as_percent_of_their_mean_size": 64.6}, "ωB97M-V on a cluster against r²SCAN+rVV10": {"on_each_member's_sign": {"agree": 4, "disagree": 0}, "on_each_pair's_order": {"agree": 5, "disagree": 0, "too_close_to_tell": 1}, "mean_difference": 0.398, "mean_absolute_difference_as_percent_of_the_mean_size": 31.7, "mean_absolute_difference_in_changes_between_members_as_percent_of_their_mean_size": 31.3}}}, {"quantity": "the adsorption energy, in eV", "methods_and_checks": [{"for": ["Ge(100)-(2×1), with one F on each dimer atom; site 1; (*Ge)₂GeF₂; bond to *Ge (a back bond)", "Ge(110), with one F on each top Ge atom; site 1; (*Ge)(*GeF)GeF₂; bond to *GeF (a chain bond)", "Si(100)-(2×1), with one F on each dimer atom; site 1; (*Si)₂SiF₂; bond to *Si (a back bond)", "Si(110), with one F on each top Si atom; site 1; (*Si)(*SiF)SiF₂; bond to *SiF (a chain bond)"], "about": "Plane-wave PAW DFT on slabs in VASP 6.6.1, with no zero-point terms. A learned potential proposed the structures, r²SCAN+rVV10 converged them, and any other method is a single point on those. Where 17 saddles from the same search were set against experiments, mostly for small molecules on silicon and metals, r²SCAN+rVV10's energy from the gas was off by 0.38 eV on average (70% of their mean size), and too low in 16. Against seven measured activation energies of eliminations from silanes, halodisilanes and germanes in the gas, r²SCAN+rVV10 with zero-point terms was off by 0.18 eV on average (8%), and missed our mark on the changes between like reactions (0.28 eV off, or about 100% of their mean size). On those molecules ωB97M-V (7%) and CCSD(T) (5%) met our marks. The highest step of one atom's removal didn't predict the measured activation energies of eight whole etches of Si and SiO₂, and missed our mark. Three of those, all by halogens or their atoms, had a stage for which no path to a stable product was found, and the other five were off by 0.8 eV on average (about 80%). These checks, and any counts of repeated searches, are from calculations in our DFT code, another code. The quickest 26 of 28 steps that were searched afresh in both codes had the same sort of outcome, though in one a search found only a part of the path. Their r²SCAN+rVV10 barriers and other energies differed by a mean 0.018 eV (under 2%), and by at most 0.05 eV but for two reaction energies (0.13 and 0.28 eV), whose searches probably found different products. The other 2 weren't compared. RPBE has no dispersion term, so can put a state that dispersion binds, as it does a large adsorbed molecule, far too high. The methods' agreement is therefore also counted without it. A value “on a cluster” is a hybrid's on the slab, corrected to the named method on a cluster that is cut from it, and so isn't independent of that hybrid's."}, {"for": ["Si(111), with one F on each top Si atom; site 1; (*Si)₂SiF₂; bond to *Si (a back bond)"], "about": "Plane-wave PAW DFT on slabs in VASP 6.6.1, with no zero-point terms. A learned potential proposed the structures, r²SCAN+rVV10 converged them, and any other method is a single point on those. Where 17 saddles from the same search were set against experiments, mostly for small molecules on silicon and metals, r²SCAN+rVV10's energy from the gas was off by 0.38 eV on average (70% of their mean size), and too low in 16. Against seven measured activation energies of eliminations from silanes, halodisilanes and germanes in the gas, r²SCAN+rVV10 with zero-point terms was off by 0.18 eV on average (8%), and missed our mark on the changes between like reactions (0.28 eV off, or about 100% of their mean size). On those molecules ωB97M-V (7%) and CCSD(T) (5%) met our marks. The highest step of one atom's removal didn't predict the measured activation energies of eight whole etches of Si and SiO₂, and missed our mark. Three of those, all by halogens or their atoms, had a stage for which no path to a stable product was found, and the other five were off by 0.8 eV on average (about 80%). These checks, and any counts of repeated searches, are from calculations in our DFT code, another code. The quickest 26 of 28 steps that were searched afresh in both codes had the same sort of outcome, though in one a search found only a part of the path. Their r²SCAN+rVV10 barriers and other energies differed by a mean 0.018 eV (under 2%), and by at most 0.05 eV but for two reaction energies (0.13 and 0.28 eV), whose searches probably found different products. The other 2 weren't compared. RPBE has no dispersion term, so can put a state that dispersion binds, as it does a large adsorbed molecule, far too high. The methods' agreement is therefore also counted without it."}], "members": [{"member": "Ge(100)-(2×1), with one F on each dimer atom; site 1; (*Ge)₂GeF₂; bond to *Ge (a back bond)", "r²SCAN+rVV10": -0.36, "HSE06-D3(BJ)": -0.29, "rev-vdW-DF2": -0.27, "RPBE": 0.29, "ωB97M-V on a cluster": -0.31}, {"member": "Ge(110), with one F on each top Ge atom; site 1; (*Ge)(*GeF)GeF₂; bond to *GeF (a chain bond)", "note": "Earlier steps pressed their atoms into a tight place, and the value includes the relief of any strain there.", "r²SCAN+rVV10": -0.4, "HSE06-D3(BJ)": -0.33, "rev-vdW-DF2": -0.35, "RPBE": 0.03, "ωB97M-V on a cluster": -0.37}, {"member": "Si(100)-(2×1), with one F on each dimer atom; site 1; (*Si)₂SiF₂; bond to *Si (a back bond)", "r²SCAN+rVV10": -0.22, "CCSD(T) on a cluster": -0.18, "HSE06-D3(BJ)": -0.19, "rev-vdW-DF2": -0.18, "RPBE": 0.21, "ωB97M-V on a cluster": -0.19}, {"member": "Si(110), with one F on each top Si atom; site 1; (*Si)(*SiF)SiF₂; bond to *SiF (a chain bond)", "note": "Earlier steps pressed their atoms into a tight place, and the value includes the relief of any strain there.", "r²SCAN+rVV10": -0.27, "HSE06-D3(BJ)": -0.22, "rev-vdW-DF2": -0.23, "RPBE": 0.09, "ωB97M-V on a cluster": -0.25}, {"member": "Si(111), with one F on each top Si atom; site 1; (*Si)₂SiF₂; bond to *Si (a back bond)", "note": "Its own record lists a doubt. In the surface before the step F74 lies 1.7 Å under Si46, where it may not get directly from the gas.", "r²SCAN+rVV10": -0.16, "HSE06-D3(BJ)": -0.16, "rev-vdW-DF2": -0.14, "RPBE": 0.06}], "agreement": {"margin": 0.03, "all methods but RPBE and ωB97M-V on a cluster and CCSD(T) on a cluster": {"on_each_member's_sign": {"agree": 5, "disagree": 0}, "on_each_pair's_order": {"agree": 8, "disagree": 0, "too_close_to_tell": 2}}, "all methods": {"on_each_member's_sign": {"agree": 0, "disagree": 4, "too_close_to_tell": 1}, "on_each_pair's_order": {"agree": 3, "disagree": 4, "too_close_to_tell": 3}}, "HSE06-D3(BJ) against r²SCAN+rVV10": {"on_each_member's_sign": {"agree": 5, "disagree": 0}, "on_each_pair's_order": {"agree": 8, "disagree": 0, "too_close_to_tell": 2}, "mean_difference": 0.044, "mean_absolute_difference_as_percent_of_the_mean_size": 15.6, "mean_absolute_difference_in_changes_between_members_as_percent_of_their_mean_size": 29.0}, "rev-vdW-DF2 against r²SCAN+rVV10": {"on_each_member's_sign": {"agree": 5, "disagree": 0}, "on_each_pair's_order": {"agree": 10, "disagree": 0}, "mean_difference": 0.048, "mean_absolute_difference_as_percent_of_the_mean_size": 17.0, "mean_absolute_difference_in_changes_between_members_as_percent_of_their_mean_size": 24.2}, "RPBE against r²SCAN+rVV10": {"on_each_member's_sign": {"agree": 0, "disagree": 4, "too_close_to_tell": 1}, "on_each_pair's_order": {"agree": 4, "disagree": 4, "too_close_to_tell": 2}, "mean_difference": 0.418, "mean_absolute_difference_as_percent_of_the_mean_size": 148.2, "mean_absolute_difference_in_changes_between_members_as_percent_of_their_mean_size": 150.0}, "ωB97M-V on a cluster against r²SCAN+rVV10": {"on_each_member's_sign": {"agree": 4, "disagree": 0}, "on_each_pair's_order": {"agree": 6, "disagree": 0}, "mean_difference": 0.0325, "mean_absolute_difference_as_percent_of_the_mean_size": 10.4, "mean_absolute_difference_in_changes_between_members_as_percent_of_their_mean_size": 14.3}}}, {"quantity": "the reaction energy, in eV", "methods_and_checks": [{"for": ["Ge(100)-(2×1), with one F on each dimer atom; site 1; (*Ge)₂GeF₂; bond to *Ge (a back bond)", "Ge(110), with one F on each top Ge atom; site 1; (*Ge)(*GeF)GeF₂; bond to *GeF (a chain bond)", "Si(100)-(2×1), with one F on each dimer atom; site 1; (*Si)₂SiF₂; bond to *Si (a back bond)", "Si(110), with one F on each top Si atom; site 1; (*Si)(*SiF)SiF₂; bond to *SiF (a chain bond)"], "about": "Plane-wave PAW DFT on slabs in VASP 6.6.1, with no zero-point terms. A learned potential proposed the structures, r²SCAN+rVV10 converged them, and any other method is a single point on those. Where 17 saddles from the same search were set against experiments, mostly for small molecules on silicon and metals, r²SCAN+rVV10's energy from the gas was off by 0.38 eV on average (70% of their mean size), and too low in 16. Against seven measured activation energies of eliminations from silanes, halodisilanes and germanes in the gas, r²SCAN+rVV10 with zero-point terms was off by 0.18 eV on average (8%), and missed our mark on the changes between like reactions (0.28 eV off, or about 100% of their mean size). On those molecules ωB97M-V (7%) and CCSD(T) (5%) met our marks. The highest step of one atom's removal didn't predict the measured activation energies of eight whole etches of Si and SiO₂, and missed our mark. Three of those, all by halogens or their atoms, had a stage for which no path to a stable product was found, and the other five were off by 0.8 eV on average (about 80%). These checks, and any counts of repeated searches, are from calculations in our DFT code, another code. The quickest 26 of 28 steps that were searched afresh in both codes had the same sort of outcome, though in one a search found only a part of the path. Their r²SCAN+rVV10 barriers and other energies differed by a mean 0.018 eV (under 2%), and by at most 0.05 eV but for two reaction energies (0.13 and 0.28 eV), whose searches probably found different products. The other 2 weren't compared. RPBE has no dispersion term, so can put a state that dispersion binds, as it does a large adsorbed molecule, far too high. The methods' agreement is therefore also counted without it. A value “on a cluster” is a hybrid's on the slab, corrected to the named method on a cluster that is cut from it, and so isn't independent of that hybrid's."}, {"for": ["Si(111), with one F on each top Si atom; site 1; (*Si)₂SiF₂; bond to *Si (a back bond)"], "about": "Plane-wave PAW DFT on slabs in VASP 6.6.1, with no zero-point terms. A learned potential proposed the structures, r²SCAN+rVV10 converged them, and any other method is a single point on those. Where 17 saddles from the same search were set against experiments, mostly for small molecules on silicon and metals, r²SCAN+rVV10's energy from the gas was off by 0.38 eV on average (70% of their mean size), and too low in 16. Against seven measured activation energies of eliminations from silanes, halodisilanes and germanes in the gas, r²SCAN+rVV10 with zero-point terms was off by 0.18 eV on average (8%), and missed our mark on the changes between like reactions (0.28 eV off, or about 100% of their mean size). On those molecules ωB97M-V (7%) and CCSD(T) (5%) met our marks. The highest step of one atom's removal didn't predict the measured activation energies of eight whole etches of Si and SiO₂, and missed our mark. Three of those, all by halogens or their atoms, had a stage for which no path to a stable product was found, and the other five were off by 0.8 eV on average (about 80%). These checks, and any counts of repeated searches, are from calculations in our DFT code, another code. The quickest 26 of 28 steps that were searched afresh in both codes had the same sort of outcome, though in one a search found only a part of the path. Their r²SCAN+rVV10 barriers and other energies differed by a mean 0.018 eV (under 2%), and by at most 0.05 eV but for two reaction energies (0.13 and 0.28 eV), whose searches probably found different products. The other 2 weren't compared. RPBE has no dispersion term, so can put a state that dispersion binds, as it does a large adsorbed molecule, far too high. The methods' agreement is therefore also counted without it."}], "members": [{"member": "Ge(100)-(2×1), with one F on each dimer atom; site 1; (*Ge)₂GeF₂; bond to *Ge (a back bond)", "r²SCAN+rVV10": -0.21, "HSE06-D3(BJ)": -0.05, "rev-vdW-DF2": -0.06, "RPBE": 0.49, "ωB97M-V on a cluster": -0.12}, {"member": "Ge(110), with one F on each top Ge atom; site 1; (*Ge)(*GeF)GeF₂; bond to *GeF (a chain bond)", "note": "Earlier steps pressed their atoms into a tight place, and the value includes the relief of any strain there. It's to the lowest product found. The path's own is -0.38 eV in r²SCAN+rVV10.", "r²SCAN+rVV10": -0.47, "HSE06-D3(BJ)": -0.29, "rev-vdW-DF2": -0.29, "RPBE": 0.59}, {"member": "Si(100)-(2×1), with one F on each dimer atom; site 1; (*Si)₂SiF₂; bond to *Si (a back bond)", "r²SCAN+rVV10": -0.81, "CCSD(T) on a cluster": -0.75, "HSE06-D3(BJ)": -0.68, "rev-vdW-DF2": -0.68, "RPBE": -0.19, "ωB97M-V on a cluster": -0.83}, {"member": "Si(110), with one F on each top Si atom; site 1; (*Si)(*SiF)SiF₂; bond to *SiF (a chain bond)", "note": "Earlier steps pressed their atoms into a tight place, and the value includes the relief of any strain there.", "r²SCAN+rVV10": -0.44, "HSE06-D3(BJ)": -0.34, "rev-vdW-DF2": -0.27, "RPBE": 0.53, "ωB97M-V on a cluster": -0.48}, {"member": "Si(111), with one F on each top Si atom; site 1; (*Si)₂SiF₂; bond to *Si (a back bond)", "note": "Its own record lists a doubt. In the surface before the step F74 lies 1.7 Å under Si46, where it may not get directly from the gas.", "r²SCAN+rVV10": -0.69, "HSE06-D3(BJ)": -0.54, "rev-vdW-DF2": -0.55, "RPBE": -0.05}], "agreement": {"margin": 0.03, "all methods but RPBE and ωB97M-V on a cluster and CCSD(T) on a cluster": {"on_each_member's_sign": {"agree": 5, "disagree": 0}, "on_each_pair's_order": {"agree": 9, "disagree": 0, "too_close_to_tell": 1}}, "all methods": {"on_each_member's_sign": {"agree": 2, "disagree": 3}, "on_each_pair's_order": {"agree": 7, "disagree": 2, "too_close_to_tell": 1}}, "HSE06-D3(BJ) against r²SCAN+rVV10": {"on_each_member's_sign": {"agree": 5, "disagree": 0}, "on_each_pair's_order": {"agree": 9, "disagree": 0, "too_close_to_tell": 1}, "mean_difference": 0.144, "mean_absolute_difference_as_percent_of_the_mean_size": 27.5, "mean_absolute_difference_in_changes_between_members_as_percent_of_their_mean_size": 13.1}, "rev-vdW-DF2 against r²SCAN+rVV10": {"on_each_member's_sign": {"agree": 5, "disagree": 0}, "on_each_pair's_order": {"agree": 9, "disagree": 0, "too_close_to_tell": 1}, "mean_difference": 0.154, "mean_absolute_difference_as_percent_of_the_mean_size": 29.4, "mean_absolute_difference_in_changes_between_members_as_percent_of_their_mean_size": 9.0}, "RPBE against r²SCAN+rVV10": {"on_each_member's_sign": {"agree": 2, "disagree": 3}, "on_each_pair's_order": {"agree": 7, "disagree": 2, "too_close_to_tell": 1}, "mean_difference": 0.798, "mean_absolute_difference_as_percent_of_the_mean_size": 152.3, "mean_absolute_difference_in_changes_between_members_as_percent_of_their_mean_size": 83.4}, "ωB97M-V on a cluster against r²SCAN+rVV10": {"on_each_member's_sign": {"agree": 3, "disagree": 0}, "on_each_pair's_order": {"agree": 3, "disagree": 0}, "mean_difference": 0.01, "mean_absolute_difference_as_percent_of_the_mean_size": 10.3, "mean_absolute_difference_in_changes_between_members_as_percent_of_their_mean_size": 21.7}}}]}